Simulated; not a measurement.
{"material": "amorphous Zr₀.₉Al₀.₁O₁.₆₇N₀.₁₉ on GaN", "family": "amorphous insulators on GaN and silicon carbide", "design": {"channel": "GaN", "host": "Zr", "guest": "Al", "share": 0.1, "nitrogen": 0.1}, "what": "one cell of amorphous Zr₀.₉Al₀.₁O₁.₆₇N₀.₁₉", "formula": "Al4Zr32N6O61", "method": "Quenched from the melt with the learned potential PET-MAD, which also gave the vibrations, and relaxed with its cell in r²SCAN (our DFT code). The gap with vibrations is from one snapshot, so its difference from the gap at rest is noisy. A gap is at Γ. It passes over one filled level for every 20 anions, and up to as many empty ones that are spread over fewer than ten atoms. The optical permittivity is from r²SCAN in VASP.", "check_against_measurements": {"summary": "Barriers for holes were compared with 18 photoemission values from three groups, mostly of simple oxides on GaN. A change of insulator within one group's values was 0.63 eV off, against 1.03 eV for predicting no change, but among the metal oxides alone it was hardly better than predicting no change. Barriers for electrons failed the same check (1.6 eV off, no better than no change), and oxynitrides, the interface's own dipole and the other properties are unchecked.", "properties": {"barrier for holes": {"bar": "missed, with an error in a change of 0.63 eV, where 0.5 was allowed and predicting no change gives 1.03", "least_change_taken_as_resolved": "0.65 eV"}}, "failed": {"barrier for electrons": "an error in a change of 1.63 eV, against a bar of 0.50 and 1.60 for predicting no change"}}, "known_limit": "Against 12 measured cases on GaN and SiC, ten of this method's conduction edges were within about 0.8 eV, as often high as low. MgO's was about 3 eV too low, and that of an oxide of Al and Ti 1.5 eV too high. So a change in the barrier for electrons between insulators was no better than predicting none.", "caveats": ["By our own rule, a cell is partly crystallised if its cations' strongest Bragg peak is over half a perfect crystal's. Glassy ones have 0.15 to 0.4 of it, and some lie between.", "The hybrid's gaps of these glasses can miss those of real films by about 2 eV either way. Silica's is 9.9 eV against a measured 8.9 (Afanas'ev and Stesmans, 2000), and MgO's barriers on GaN are 2.3 eV for holes and 0.1 for electrons, against a measured 1.2 and 2.8 (Supardan and colleagues, 2019)."], "quench_ps": 13.8, "partly_crystallised": false, "density_g_cm3": 5.228, "optical_permittivity_zz": 4.73, "gap_ev": {"r2scan": 3.594, "hse06": 4.466, "dielectric_dependent_pbe0": 4.9, "dielectric_dependent_pbe0_with_vibrations": 4.557}, "cations": {"Al": {"anions_around": 5.25, "median_bond_angstrom": 1.875}, "Zr": {"anions_around": 6.656, "median_bond_angstrom": 2.152}}, "largest_force_left_ev_angstrom": 0.03, "structure_from_learned_potential": {"lattice_angstrom": [[10.925, 0.0, 0.0], [0.0, 10.925, 0.0], [0.0, 0.0, 10.925]], "sites_fractional": [["O", 0.925, 0.8595, 0.9873], ["Zr", 0.9764, 0.4554, 0.9419], ["Zr", 0.2791, 0.7792, 0.7659], ["Zr", 0.6747, 0.5509, 0.0078], ["O", 0.6656, 0.5735, 0.4272], ["O", 0.6428, 0.3402, 0.3781], ["O", 0.7867, 0.4453, 0.8844], ["Zr", 0.0179, 0.9346, 0.2805], ["Zr", 0.9122, 0.6983, 0.5426], ["Zr", 0.2697, 0.4315, 0.3968], ["O", 0.2546, 0.5857, 0.2818], ["O", 0.8311, 0.1224, 0.4437], ["Zr", 0.5318, 0.3044, 0.547], ["Zr", 0.3166, 0.5335, 0.1051], ["O", 0.9272, 0.0594, 0.6815], ["O", 0.4216, 0.1235, 0.2346], ["O", 0.121, 0.9035, 0.6794], ["O", 0.5724, 0.9027, 0.3873], ["Zr", 0.9371, 0.5497, 0.216], ["O", 0.5812, 0.1287, 0.5382], ["Zr", 0.461, 0.7795, 0.0143], ["Al", 0.2936, 0.2331, 0.6552], ["O", 0.5783, 0.744, 0.6027], ["O", 0.189, 0.867, 0.3909], ["N", 0.5, 0.5959, 0.1105], ["Zr", 0.1232, 0.5167, 0.6833], ["O", 0.8309, 0.2408, 0.7957], ["Zr", 0.7639, 0.2473, 0.2095], ["O", 0.2463, 0.3705, 0.7594], ["Zr", 0.7576, 0.9653, 0.396], ["N", 0.9941, 0.4057, 0.7607], ["O", 0.0976, 0.4692, 0.1216], ["Zr", 0.2027, 0.0041, 0.973], ["N", 0.5975, 0.905, 0.0662], ["O", 0.7673, 0.1509, 0.035], ["O", 0.6324, 0.143, 0.7828], ["O", 0.4027, 0.6633, 0.8711], ["Zr", 0.5197, 0.9745, 0.2231], ["O", 0.8446, 0.9214, 0.2202], ["O", 0.2405, 0.1875, 0.0621], ["N", 0.3565, 0.919, 0.9047], ["O", 0.7125, 0.9478, 0.5858], ["Zr", 0.2005, 0.9808, 0.5463], ["O", 0.3423, 0.8441, 0.5999], ["O", 0.7017, 0.3365, 0.6239], ["O", 0.6806, 0.0809, 0.2515], ["Al", 0.24, 0.2841, 0.9132], ["O", 0.7714, 0.9468, 0.8507], ["O", 0.9063, 0.8528, 0.4334], ["Al", 0.5431, 0.6047, 0.5294], ["O", 0.8953, 0.6071, 0.0351], ["N", 0.6185, 0.3354, 0.1242], ["Zr", 0.0109, 0.2232, 0.4345], ["O", 0.3377, 0.3946, 0.9801], ["O", 0.8919, 0.3464, 0.3312], ["O", 0.5369, 0.9277, 0.7478], ["O", 0.442, 0.5329, 0.4198], ["O", 0.3864, 0.3979, 0.2315], ["O", 0.5652, 0.4358, 0.8967], ["Zr", 0.9631, 0.9164, 0.8019], ["O", 0.1458, 0.9293, 0.1362], ["O", 0.9111, 0.5744, 0.3988], ["O", 0.7403, 0.5423, 0.1945], ["O", 0.2671, 0.149, 0.8263], ["O", 0.1502, 0.3013, 0.314], ["Zr", 0.4532, 0.083, 0.811], ["Zr", 0.5108, 0.9364, 0.5646], ["Zr", 0.7925, 0.4361, 0.4655], ["Zr", 0.0508, 0.7276, 0.0212], ["O", 0.3596, 0.0705, 0.615], ["O", 0.2906, 0.6013, 0.6948], ["Zr", 0.0185, 0.2114, 0.7588], ["Zr", 0.4372, 0.2568, 0.1189], ["O", 0.1316, 0.8382, 0.886], ["Zr", 0.4149, 0.4809, 0.7905], ["O", 0.5175, 0.4906, 0.6408], ["Zr", 0.5689, 0.4934, 0.2693], ["O", 0.3476, 0.3023, 0.5075], ["O", 0.0809, 0.2939, 0.9427], ["Zr", 0.6729, 0.2656, 0.9173], ["O", 0.4994, 0.1762, 0.9646], ["O", 0.4462, 0.2704, 0.719], ["Zr", 0.2281, 0.763, 0.2482], ["N", 0.0383, 0.7228, 0.2142], ["O", 0.8616, 0.7765, 0.7098], ["O", 0.979, 0.1368, 0.2246], ["O", 0.141, 0.1821, 0.6068], ["O", 0.6454, 0.7051, 0.9086], ["O", 0.828, 0.5383, 0.6224], ["Zr", 0.0748, 0.2701, 0.144], ["O", 0.1352, 0.4429, 0.5144], ["O", 0.0709, 0.6761, 0.6058], ["O", 0.0913, 0.5932, 0.8837], ["Zr", 0.7711, 0.9642, 0.0463], ["Zr", 0.7614, 0.138, 0.6372], ["Al", 0.8294, 0.4027, 0.722], ["O", 0.2498, 0.6998, 0.0622], ["O", 0.0724, 0.0512, 0.4228], ["O", 0.9118, 0.2914, 0.575], ["O", 0.0448, 0.0668, 0.8883], ["O", 0.9006, 0.3506, 0.1006], ["O", 0.393, 0.8409, 0.1874], ["Zr", 0.6851, 0.8102, 0.7574]]}, "structure_after_r2scan": {"lattice_angstrom": [[11.059, -0.269, 0.163], [-0.269, 10.808, 0.091], [0.163, 0.091, 10.871]], "sites_fractional": [["O", 0.9259, 0.8641, 0.9909], ["Zr", 0.99, 0.4654, 0.9371], ["Zr", 0.2767, 0.7494, 0.7979], ["Zr", 0.672, 0.5508, 0.0038], ["O", 0.6571, 0.5874, 0.4236], ["O", 0.6361, 0.3475, 0.3773], ["O", 0.7941, 0.4518, 0.8861], ["Zr", 0.0162, 0.9414, 0.2829], ["Zr", 0.9365, 0.7152, 0.5515], ["Zr", 0.2754, 0.4253, 0.3887], ["O", 0.2506, 0.5819, 0.2766], ["O", 0.8307, 0.1245, 0.4457], ["Zr", 0.5374, 0.2946, 0.5455], ["Zr", 0.3134, 0.5381, 0.0882], ["O", 0.9169, 0.0618, 0.6888], ["O", 0.4183, 0.1252, 0.2338], ["O", 0.0584, 0.8807, 0.6402], ["O", 0.5642, 0.9018, 0.3946], ["Zr", 0.9316, 0.5493, 0.2173], ["O", 0.5828, 0.1197, 0.545], ["Zr", 0.4686, 0.7825, 0.0233], ["Al", 0.2981, 0.2205, 0.6534], ["O", 0.5563, 0.7415, 0.6098], ["O", 0.1876, 0.8721, 0.3913], ["N", 0.504, 0.6013, 0.114], ["Zr", 0.1411, 0.5062, 0.6687], ["O", 0.8307, 0.2481, 0.7974], ["Zr", 0.7592, 0.2588, 0.2134], ["O", 0.2461, 0.354, 0.7542], ["Zr", 0.7533, 0.9645, 0.3995], ["N", 0.999, 0.4172, 0.7567], ["O", 0.1126, 0.4722, 0.1041], ["Zr", 0.2058, 0.0021, 0.9662], ["N", 0.6021, 0.9092, 0.0765], ["O", 0.7695, 0.1581, 0.0403], ["O", 0.6349, 0.1456, 0.7853], ["O", 0.3895, 0.6324, 0.8993], ["Zr", 0.5183, 0.9796, 0.2313], ["O", 0.8434, 0.9279, 0.2225], ["O", 0.2325, 0.1866, 0.0622], ["N", 0.3596, 0.9078, 0.915], ["O", 0.712, 0.9401, 0.5881], ["Zr", 0.1863, 0.9725, 0.5513], ["O", 0.3173, 0.8394, 0.6327], ["O", 0.7116, 0.3365, 0.6161], ["O", 0.6786, 0.088, 0.2624], ["Al", 0.2374, 0.2763, 0.9114], ["O", 0.7686, 0.9421, 0.8549], ["O", 0.9051, 0.8594, 0.4312], ["Al", 0.5321, 0.6054, 0.528], ["O", 0.9118, 0.6111, 0.0317], ["N", 0.6196, 0.3429, 0.1204], ["Zr", 0.0081, 0.23, 0.43], ["O", 0.3417, 0.3867, 0.9731], ["O", 0.8854, 0.3619, 0.3372], ["O", 0.5355, 0.9267, 0.7497], ["O", 0.4347, 0.5433, 0.4144], ["O", 0.3851, 0.4017, 0.2238], ["O", 0.5708, 0.4341, 0.8914], ["Zr", 0.9557, 0.9177, 0.8002], ["O", 0.1411, 0.928, 0.1314], ["O", 0.9058, 0.5957, 0.3982], ["O", 0.7424, 0.5478, 0.1929], ["O", 0.2801, 0.1391, 0.8358], ["O", 0.1493, 0.3057, 0.3024], ["Zr", 0.4594, 0.0801, 0.8158], ["Zr", 0.4942, 0.9269, 0.5724], ["Zr", 0.7819, 0.4607, 0.4638], ["Zr", 0.0535, 0.7412, 0.0257], ["O", 0.3569, 0.0636, 0.6126], ["O", 0.312, 0.5874, 0.6929], ["Zr", 0.0159, 0.2158, 0.7548], ["Zr", 0.436, 0.2597, 0.1149], ["O", 0.1305, 0.8482, 0.8704], ["Zr", 0.4212, 0.4658, 0.7875], ["O", 0.5256, 0.4799, 0.6321], ["Zr", 0.5638, 0.5037, 0.2682], ["O", 0.3555, 0.2999, 0.5057], ["O", 0.0799, 0.2957, 0.9363], ["Zr", 0.6792, 0.2669, 0.9199], ["O", 0.5039, 0.1687, 0.9711], ["O", 0.4479, 0.2646, 0.7207], ["Zr", 0.2237, 0.7602, 0.2519], ["N", 0.0374, 0.7237, 0.2165], ["O", 0.8541, 0.767, 0.715], ["O", 0.9722, 0.1455, 0.2295], ["O", 0.1463, 0.1629, 0.6206], ["O", 0.6349, 0.7068, 0.9076], ["O", 0.8342, 0.5444, 0.6207], ["Zr", 0.0753, 0.2733, 0.1371], ["O", 0.1358, 0.4135, 0.5089], ["O", 0.0923, 0.6556, 0.5823], ["O", 0.1176, 0.6079, 0.8717], ["Zr", 0.7757, 0.9683, 0.0489], ["Zr", 0.7641, 0.1402, 0.6371], ["Al", 0.8364, 0.4082, 0.72], ["O", 0.2479, 0.7094, 0.064], ["O", 0.0759, 0.0603, 0.4201], ["O", 0.9237, 0.2795, 0.5857], ["O", 0.0499, 0.0679, 0.8783], ["O", 0.9068, 0.3633, 0.105], ["O", 0.3946, 0.8402, 0.1963], ["Zr", 0.6817, 0.8123, 0.7504]]}, "run_times": ["r²SCAN and HSE06 on the channel's crystal in our DFT code (4 atoms): 11 s on 16 vCPUs (Intel Xeon).", "melt, quench and vibrations of the glass with PET-MAD, 6 runs (103 atoms): 1,138 to 2,050 s each on 4 vCPUs (AMD EPYC, Intel Xeon).", "r²SCAN relaxation of the glass in our DFT code, 6 runs (103 atoms): 181 to 484 s each on 16 vCPUs (AMD EPYC, Intel Xeon).", "levels of the glass in our DFT code, once with HSE06 and twice with dielectric-dependent PBE0, 6 runs (103 atoms): 314 to 489 s each on 16 vCPUs (Intel Xeon).", "melt and quench of the insulator on the channel with PET-MAD, 10 runs (285 atoms): 748 to 1,606 s each on 16 vCPUs (AMD EPYC, Intel Xeon).", "r²SCAN relaxation of the stack in our DFT code, 10 runs (375 atoms): 506 to 958 s each on 16 vCPUs (Intel Xeon)."]}